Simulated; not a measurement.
{"formula": "RbTbSe2", "space_group": "R-3m", "property": "relaxed structure and formation energy", "method": {"name": "r²SCAN+rVV10", "program": "our DFT code", "known_error": "On compounds with a large volume per atom in our tests, it missed measured formation enthalpies by 0.06 eV per atom and volumes by 1.7% on average. Its competing phases and elements may have used any of our builds. Put on one zero, their energies agreed within 0.13 meV per atom in nine of ten, but about one magnetic run in fifty ended in another state."}, "notes": ["A learned potential took the relaxation's first steps, and DFT finished it. No distortion of lower symmetry was looked for, except any that an order of spins or orbitals brings, so the crystal may be unstable against one.", "The hull is built from a list of measured and predicted phases of these elements, in the same method. Most of those were relaxed by a learned potential and then loosely by DFT, which in a few left the potential's cell as it was.", "The formation energy is relative to bcc Rb, hcp Tb (taken without spin, though weak 5d moments would lower that metal by about 20 meV per atom in r²SCAN with 4f frozen) and trigonal Se.", "Our list of phases has no other structure of this formula, so none was compared.", "Tb is calculated as trivalent, with its 4f electrons held in the core, so their moment and levels are left out. Its PAW file is pslibrary's, regenerated with an added f projector that was set by agreement with VASP.", "Holding 4f in the core leaves false steps in formation energy from one lanthanide to the next. The energy above the hull mostly cancels these steps. A frozen 4f shell overstates the lanthanides' contraction. In our r²SCAN tests against measured cells, insulators' volumes were typically 2% too large with Pr or Nd and 1 to 2% too small with Dy to Tm, against 0.5% too large with Y, La or Lu.", "The gap in r²SCAN+rVV10 is usually too narrow, but the 4f levels that are left out, above all Pr's and Tb's, can really lie inside a wide gap, and make the real one narrower still."], "structure": {"cell": {"a": 4.207, "c": 23.691}, "sites": [["Rb", "3a", 0, 0, 0], ["Tb", "3b", 0, 0, 0.5], ["Se", "6c", 0, 0, 0.2327]], "relaxed_in": "r²SCAN+rVV10", "before_relaxation": {"source": "a measured one from the Crystallography Open Database", "space_group": "R-3m", "cell": {"a": 4.22, "c": 23.631}, "sites": [["Rb", "3a", 0, 0, 0], ["Tb", "3b", 0, 0, 0.5], ["Se", "6c", 0, 0, 0.2327]]}}, "values": {"formation_energy_eV_per_atom": -2.043, "energy_above_hull_meV_per_atom": 0, "band_gap_eV": 2.21, "gap_is_direct": false, "least_direct_gap_eV": 2.95, "density_g_per_cm3": 5.52, "volume_Å3_per_atom": 30.27, "magnetic_order_without_4f_moments": "none", "dimensions_of_bonding": 3, "is_polar": false, "nearest_neighbours_Å": {"Tb–Se": 2.89, "Rb–Se": 3.4}, "neighbours": {"Rb": "6 Se at 3.40 Å [RbSe₆ octahedron, angles 76 to 104°]", "Tb": "6 Se at 2.89 Å [TbSe₆ octahedron, angles 87 to 93°]", "Se": "3 Tb at 2.89 Å and 3 Rb at 3.40 Å"}, "lowest_mixture_of_other_formulas": [{"formula": "Tb2Se3", "space_group": "Pnma", "share_of_atoms": 0.625, "formation_energy_eV_per_atom": -2.213, "structure_is_from": "the Materials Project"}, {"formula": "Rb2Se", "space_group": "Pnma", "share_of_atoms": 0.375, "formation_energy_eV_per_atom": -1.264, "structure_is_by_analogy": true}], "energy_above_that_mixture_meV_per_atom": -186}, "measured": ["Measured at 153 K: a = 4.220 Å and c = 23.631 Å (Deng et al., Inorganic Chemistry, 2002; COD 4318775). The relaxed volume is 0.4% smaller. In the measured cell, the relaxed fractional coordinates put every atom within 0.01 Å of its measured place.", "Measured: volume 30.37 Å³/atom (153 K, diffraction)."], "repeats": [{"of": "relaxation and ground state", "report": ["VASP relaxed RbTbSe₂ again in r²SCAN+rVV10, from our DFT code's structure but with its own starting spins, with VASP's own PAW files and energies of the elements. Our DFT code's values are in brackets.", "It has space group R-3m, with a = 4.214 Å (4.207 Å), c = 23.715 Å (23.691 Å), and no atom shifted by more than 0.002 Å within the cell.", "Formation energy: −2.040 eV per atom (−2.043).", "Volume: 30.39 Å³ per atom (30.27).", "Gap: 2.25 eV (2.21).", "VASP holds the 4f electrons of Tb in the core too. The f projector that our DFT code uses there was set by agreement with VASP, so this repeat isn't wholly independent."], "run_times": {"this_calculation": ["The learned potential PET-OMat, finite-difference Hessian to precondition DFT's relaxation (4 atoms): 8 s on 4 vCPUs (AMD EPYC)."]}}], "notes_on_the_results": {"notes": ["Through its 6 Se, Tb shares edges with 6 Tb. That count leaves out Rb.", "The Rb₂Se in the mixture lies 3 meV per atom below a measured form, which is in space group Fm-3m (COD 1535077).", "The relaxed crystal is itself among the listed phases, one from the Materials Project, and the Materials Project or the COD lists a sample in its space group.", "No moments survive from a start with parallel spins.", "The band gap is indirect, from Γ to the zone-boundary point k = (0, 0.5, 1). The least direct gap lies at the zone-boundary point k = (0, 0.5, 1). Here k is in the reciprocal axes of the conventional cell."]}, "run_times": {"relaxation_and_ground_state": ["Our DFT code, r²SCAN+rVV10 single point, 2 runs (4 atoms): 6 s (392 k-points) and 7 s (100 k-points, spin-polarised) on 4 vCPUs (AMD EPYC).", "Our DFT code, r²SCAN+rVV10 relaxation (4 atoms, 100 k-points, 5 steps): 10 s on 4 vCPUs (AMD EPYC).", "Our DFT code, r²SCAN+rVV10 single point with band energies, 2 runs (4 atoms, 100 k-points): 5 s (bands at 68 k-points) and 5 s (bands at 8 k-points) on 4 vCPUs (AMD EPYC).", "Together these used 2.2 vCPU-minutes."]}}